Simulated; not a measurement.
{"formula": "C13H19ClGeN2", "space_group": "P-1", "property": "refractive index and optical absorption", "method": {"name": "r²SCAN+rVV10 by independent particles, moved to HSE06's gap, without excitons, local fields, phonons or spin–orbit coupling", "program": "dft", "known_error": "In our tests on three crystals of molecules or rare-gas atoms the refractive index was 6 to 9% too high, partly because their relaxed cells are denser than the measured ones."}, "notes": ["Local fields, which are strong in a molecule or a molecular ion, would lower the index most along its bonds, and can halve the birefringence.", "The onsets rest on HSE06's gap, which is too narrow in such crystals, and leave out excitons, which lower a real edge and so take back much of that error, or reverse it. In our two tests, that gap lay 0.3 and 0.4 eV above the measured edge of absorption.", "Coordinates of k are in the reciprocal axes of the conventional cell.", "The remaining notes are on the crystal's structure and ground state.", "In a crystal of molecules, the gap in r²SCAN+rVV10 was typically 35 to 45% narrower than by G₀W₀ in our tests."], "structure": {"cell": {"a": 7.596, "b": 9.608, "c": 10.705, "alpha": 116.5, "beta": 96.24, "gamma": 104.15}, "sites": [["N", "2i", 0.0502, 0.1047, 0.2554], ["N", "2i", 0.2551, 0.1274, 0.8717], ["H", "2i", 0.0819, 0.4024, 0.2765], ["H", "2i", 0.1201, 0.6842, 0.4715], ["H", "2i", 0.1202, 0.6815, 0.1246], ["H", "2i", 0.1818, 0.4494, 0.6852], ["H", "2i", 0.1695, 0.6415, 0.9566], ["H", "2i", 0.1922, 0.3025, 0.1428], ["H", "2i", 0.2377, 0.3163, 0.4355], ["H", "2i", 0.2319, 0.5354, 0.0433], ["H", "2i", 0.305, 0.1099, 0.4369], ["H", "2i", 0.3322, 0.9353, 0.5242], ["H", "2i", 0.3414, 0.2118, 0.2978], ["H", "2i", 0.3415, 0.3648, 0.8157], ["H", "2i", 0.3766, 0.6024, 0.2925], ["H", "2i", 0.3966, 0.5842, 0.4499], ["H", "2i", 0.3997, 0.9095, 0.1631], ["H", "2i", 0.445, 0.3689, 0.9944], ["H", "2i", 0.4667, 0.8002, 0.2429], ["H", "2i", 0.484, 0.2265, 0.045], ["H", "2i", 0.5074, 0.4822, 0.3161], ["Ge", "2i", 0.1578, 0.9365, 0.8945], ["C", "2i", 0.0363, 0.9886, 0.294], ["C", "2i", 0.0748, 0.7442, 0.4154], ["C", "2i", 0.1041, 0.3323, 0.6755], ["C", "2i", 0.1439, 0.1458, 0.7781], ["C", "2i", 0.1838, 1, 0.394], ["C", "2i", 0.2005, 0.8941, 0.4461], ["C", "2i", 0.2001, 0.2821, 0.7564], ["C", "2i", 0.2068, 0.366, 0.2595], ["C", "2i", 0.2174, 0.2494, 0.318], ["C", "2i", 0.2232, 0.6548, 0.0618], ["C", "2i", 0.3822, 0.5176, 0.3335], ["C", "2i", 0.4128, 0.7898, 0.1388], ["C", "2i", 0.4438, 0.2412, 0.9514], ["Cl", "2i", 0.3081, 0.7678, 0.7328]], "relaxed_in": "r²SCAN+rVV10", "starting_structure": "a measured one from the Crystallography Open Database"}, "values": {"refractive_index_at_long_wavelengths": 1.9, "electronic_permittivity": 3.63, "refractive_index_at_589_nm": 2.06, "refractive_index_at_589_nm_by_polarisation": {"at 45° from c": 1.73, "at 49° from a": 2.02, "at 30° from b": 2.36}, "birefringence_at_long_wavelengths": 0.43, "birefringence_at_589_nm": 0.637, "abbe_number": 5.4, "onset_of_direct_absorption_at_1_per_μm_eV": 2.87, "onset_above_band_gap_eV": 0.01, "onset_of_direct_absorption_at_10_per_μm_eV": 2.93, "direct_absorption_at_589_nm_per_μm": 0, "efficiency_of_an_ideal_solar_cell_0.5_μm_thick_by_direct_absorption_percent": 6.1}, "ground_state": {"method": "r²SCAN+rVV10", "program": "dft", "energy_above_hull_meV_per_atom": 141, "magnetic_order": "none"}, "notes_on_the_results": {"notes": ["Every transition is moved up by 0.58 eV, which makes the least direct gap 2.87 eV, as in HSE06. That is also its band gap, to within 0.02 eV.", "The transition across r²SCAN+rVV10's least direct gap, at the zone-boundary point k = (0.5, −0.5, 0.5), is weak: its Kane energy 2|p|²/m is 0.33 eV, as a mean over polarisations. The first transition at that point whose mean Kane energy is 1 eV or more lies 0.29 eV higher. But absorption is strong just above that gap, so the transition across the least direct gap doesn't describe the edge.", "Some polarisation reaches 1 per μm at 2.87 eV, and at 3.10 eV all of them do, a spread of 0.23 eV. The first polarisation lies at 35° from a and the last at 55° from a, 90° apart.", "Up to 10 eV, the mean ε₂, smoothed by 0.1 eV, has 5 peaks, of which the lowest in energy and the most prominent are 7.5 at 3.3 eV, 3.6 at 4.4 eV, 1.9 at 5.4 eV and 2.5 at 6.0 eV.", "Sunlight (AM1.5G) offers 2.7 mA/cm² above the band gap of 2.86 eV, of which a film 500 nm thick on a mirror, with no reflection at its front, absorbs 2.6. With only the radiative loss of a perfect absorber with that gap, a film's efficiency would be 6.1%."]}, "run_times": {"this_property": ["HSE06 single point with band energies (72 atoms, 12 k-points, bands at 6 k-points): 43 s on 32 vCPUs (Intel Xeon).", "r²SCAN+rVV10 single point with independent-particle optics (72 atoms, 36 k-points, 267 bands, k·p interpolation between the k-points): 45 s on 16 vCPUs (AMD EPYC).", "r²SCAN+rVV10 single point with independent-particle optics (72 atoms, 36 k-points, 1 k-point for the optics, 92 empty bands): 53 s on 16 vCPUs (Intel Xeon).", "Together these used 49 vCPU-minutes."]}}